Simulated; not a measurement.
{"formula": "La3Cu11", "space_group": "Immm", "property": "orbital make-up of the electronic states", "method": {"name": "r²SCAN, with Löwdin's projections of the states", "program": "our DFT code", "known_error": "In our tests on 61 crystals, our DFT code and VASP agreed within 0.05 eV on a centre and 1 point on a share nine times in ten, but another choice of orbitals often changes a share by 10 to 60% of itself, and typically moves a centre by 0.1 eV, or by 0.3 for an early metal's d and 0.7 for a metal's p."}, "notes": ["Our DFT code projects the states on free atoms' orbitals, made orthogonal by Löwdin's method, and our own script averages over energy, so counts and shares are approximate.", "A shell's centre is the mean energy of the middle 80% of its filled states, over all its element's atoms, and its marks are the means around their 10% and 90% points. Its count includes its share of the bonds, so a formally empty shell has one too.", "Energies are from the Fermi level, and states are counted down to −12 eV, or −17 for La 5d. A shell may have gaps between its marks, so its centre is a mean and needn't be a level. Weight in a distant band can pull a mark far out, and the centre too.", "Densities of states are of both spins, and are converged to about 5%, except beside narrow peaks and in dips. Those at the Fermi level are averaged over about 0.1 eV, so beside a steep edge they take in its tail.", "The rest of the states lies in shells that aren't named, such as most elements' outer s, or in no orbital, as between the atoms. Most metals' empty p shells aren't projected on, so their neighbours' counts and shares take in part of that weight.", "The d shell of La is wide enough to take in part of the neighbours' states, so its weight in the filled states and at the Fermi level can be too high.", "The f shell of La is empty in the free atom, so its count is mixed in from other states, and its weight in the filled states and at the Fermi level depends much on the projection."], "structure": {"cell": {"a": 4.224, "b": 9.03, "c": 12.359}, "sites": [["La", "2a", 0, 0, 0], ["La", "4i", 0, 0, 0.3063], ["Cu", "2d", 0.5, 0, 0.5], ["Cu", "4h", 0, 0.2144, 0.5], ["Cu", "8l", 0, 0.2802, 0.1136], ["Cu", "8l", 0, 0.3441, 0.3212]], "relaxed_in": "r²SCAN", "starting_structure": "a calculated one from the Alexandria database"}, "values": {"filled_shells": {"La 5d": {"electrons_per_atom": 2.6, "centre_eV": -2.6, "lower_mark_eV": -5.2, "upper_mark_eV": -0.3}, "La 4f": {"electrons_per_atom": 0.2, "centre_eV": -2.15, "lower_mark_eV": -4.1, "upper_mark_eV": -0.2}, "Cu 3d": {"electrons_per_atom": 9.7, "centre_eV": -3.1, "lower_mark_eV": -4.1, "upper_mark_eV": -2.2}}, "states_at_the_fermi_level_per_eV_per_atom": 0.39, "mean_states_per_eV_per_atom_in_ranges_from_the_fermi_level": {"−1.5 to 0 eV": 0.42, "−0.3 to 0 eV": 0.43, "0 to 0.3 eV": 0.46, "0 to 1.5 eV": 0.55}, "shares_at_the_fermi_level_percent": {"La 5d": 43, "Cu 3d": 14, "La 4f": 5, "the rest": 39}, "states_at_the_fermi_level_per_eV_per_atom_of_its_element": {"La 5d": 0.77, "La 4f": 0.087, "Cu 3d": 0.067}}, "ground_state": {"method": "r²SCAN", "program": "our DFT code", "energy_above_hull_meV_per_atom": 22, "magnetic_order": "none"}, "notes_on_the_results": {"notes": ["Within 1.5 eV of the Fermi level the density of states, per eV and atom and averaged over about 0.1 eV, is highest (0.69) at +1.45 eV. Within 1.5 eV of the Fermi level it is lowest (0.31) at the lower end of that range."]}, "run_times": {"this_property": ["Our DFT code, r²SCAN single point with density of states (14 atoms, 9×9×9 k-mesh, 17×17×17 k-mesh for the density of states): 2.5 min on 16 vCPUs (AMD EPYC)."]}}